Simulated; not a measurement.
{"film": "amorphous Ga–Zn oxide (Ga:Zn = 2:1)", "defect": "one or two trapped holes", "series": "Trapped holes in amorphous Ga–Zn oxide (Ga:Zn = 2:1), from site to site", "method": "Plane-wave PAW DFT in our DFT code, at the one k-point (¼, ¼, ¼) and at the film's own fixed lattice. r²SCAN found the structures, with the middle of a smooth cutoff at 330 eV in the searches and then at 540 eV. HSE06, DD-PBE0 and HISS are single points at those structures, at 510 eV. DD-PBE0 has 1/ε∞ = 0.313 of exact exchange, by the film's calculated ε∞, and HISS is a double range-separated hybrid. An even number of electrons was relaxed without spin, and then tested for a lower magnetic state in r²SCAN, but not in the hybrids. \"HSE06, relaxed\" is no single point, but has each structure converged again in HSE06. At each charge DFT relaxed starting structures about the site. Where a first round of those gave a form of the wanted sort, with an even number of electrons, a learned potential proposed more. The lowest form of that sort was taken, which needn't be the lowest in the cell. Where hops were searched, it then settled, step by step, into any lower minimum that it reaches with its charge kept, either over less than 0.2 eV or, if that minimum is no hop away, by a way no higher than its lowest hop. The film wasn't annealed about it. No atom comes or goes, and charge 0 is the perfect film. At +2 two O are bonded, as a peroxide. The first starts lay within about 3.5 Å of the chosen O, and were followed wherever they relaxed to. At +1 one hole is trapped, within 4.2 Å of the chosen O, and may lie on other atoms. A single hole counts as trapped if two atoms have at least 0.45 of its spin in r²SCAN, by Hirshfeld's moments. r²SCAN tends to spread a hole, and to distort the film too little about it. It may find none where a hybrid would, and the hybrids' single points may bind one too weakly. That, or a missed form, would make the correlation energy U too low. So a hole was also relaxed in HSE06 directly, with the metals pushed back from one O near the defect, and the spin set there. It began from r²SCAN's lowest minimum, or from the form with no hole, and r²SCAN's starts may include its result. In \"HSE06, relaxed\", levels and comparisons between sites take the lower of the two forms, unless that hole went over 4.2 Å away. Where it's over 0.1 eV the lower, those comparisons leave out the other methods' values that involve this charge, as a film's means always do. They leave out those values in every method where HSE06's hole didn't stay at the defect, and r²SCAN's lies over 0.2 eV above one that spread or went elsewhere. A formation energy has the Fermi level at the same method's conduction edge and has Kumagai and Oba's correction for a charge's images. A level (q/q′) is the Fermi level at which those charges' lowest forms tie. Unless they say otherwise, levels are counted from the same method's conduction edge in the perfect cell, with its atoms at rest, so a positive one is in the band. The valence edge is that cell's highest filled level, and a level under it means that the holes would rather be in the band. Two charges' forms may lie at different places, and what is calculated from both then includes the energy of that move. The edges are from a 2×2×2 mesh through Γ. Electrons that spread over more than a quarter of the atoms are the band's, and give no value. Atoms' charges and spins, lengths and harmonic wavenumbers are r²SCAN's, the last with all but the defect's own atoms held. A free energy adds the ideal gases, those atoms' modes and an O₂'s spin states, less the chosen O's three modes for each O of the film that those atoms include or replace, and no other change in the film's vibrations or edges. To see whether the glass itself had relaxed, each of r²SCAN's forms was undone and relaxed, which can miss a gain. A form one hop away wasn't, and may include one. It's the end of a hop that was recorded, and others may end lower. In, Ga and Zn count as bonded to O, F or N within 2.65, 2.35 and 2.5 Å, and to Cl within 0.35 more. Two anions are bonded within 2.1 Å, or 2.3 with Cl. A metal's count of O leaves out an added O₂. Its bond to O is broken or made if it passes that length by 0.15 Å on both sides. Coordinates are in Å from the middle of the defect's anions, or from the O that has most of a lone hole, as are a form's distances to the chosen site and to other forms. The film's change leaves out any atom that is added or taken out, with its bonds.", "film's_making": "The film is modelled by 8 cubic, periodic and stoichiometric cells of 168 atoms, with no surface and no hydrogen of their own. A learned potential cooled each from a melt, at 10 K/ps from 1,900 to 700 K, at no pressure. r²SCAN relaxed the cells to zero pressure, though a cube keeps a shear stress of about 1 GPa, and aged them: it put a vacancy (neutral, and +2) or a proton at each O, or a hydride beside each metal atom, relaxed, undid that and relaxed again, and kept any form that was over 0.04 eV lower with no O–O or metal–metal bond. A wider search can still find lower ones. A sputtered or ALD film isn't made so, and its structure may differ.", "known_errors": "At 30 sites of ten such defects in three compositions, r²SCAN's search was repeated with up to twice the starts and other random shakes. Of their 55 forms, 51 kept their energy within 0.05 eV. The other four differed by 0.3 to 0.5 eV (20 to 35% of r²SCAN's mean gap), two each way, so a search can miss a lower form. In cells four times as large, relaxed again in r²SCAN at the lower cutoff and with no new search, 55 formation energies moved by 0.13 eV, and 39 levels by 0.12 (root mean squares; both about 9% of that gap). Those of charged added O, of two holes and of two trapped electrons moved by up to 0.5. One lone hole spread further there. At the same structures, 16 r²SCAN levels differed in VASP by 0.04 eV, and 47 formation energies by 0.08 (root mean squares; 3 and 6% of that gap). From each method's conduction edge, 27 two-electron levels of added O, and of N, F or Cl in an O's place, lay on average 0.60 eV higher in r²SCAN than in the RPA with G₀W₀'s edge, and 0.42 higher in HSE06 (20 and 14% of G₀W₀'s gap). DD-PBE0's and HISS's differed from the RPA's by 2 and 4% of it (root mean squares).", "lab_check": "No energy or level of this defect in an amorphous film was compared with a measurement, so those and their trends with composition are unchecked. We found no sound measured energy of a peroxide of In, Ga or Zn. In crystals, the enthalpies of making Li₂O₂, SrO₂ and BaO₂ from their metals' oxides and O₂ were compared with measured ones, at 298 K and with r²SCAN's harmonic modes. HSE06's were too high by 0.29 eV for each added O (a root mean square; 49% of their size), which misses our bar of 0.2 eV, DD-PBE0's by 49%, HISS's by 41% and r²SCAN's by 27%. HSE06's changes between metals were off by 17% of the measured changes, within our bar of 50%. In crystalline β-Ga₂O₃ a spin resonance is put down to a hole that traps itself on one O, though that is disputed. r²SCAN's search found none there, which is a miss. HSE06's direct relaxation was added after that, and so doesn't count, but traps one, with its level 0.14 eV (3% of the gap) over the valence edge. HSE06's gap of amorphous InGaZnO₄ is 21% under measured ones, and DD-PBE0's and HISS's are 8 to 9% over.", "cell": {"atoms": "Ga48 Zn24 O96", "side_Å": 12.77, "film's_density_g/cm³": 5.08}, "site": "cell 2, site 101, an O that was chosen for having the largest share of its cell's highest filled level in r²SCAN", "that_O_in_the_perfect_film": {"its_metals_(and_how_many_O_each_has)": "Zn at 1.81 Å (4 O), Zn at 1.84 Å (4 O), Zn at 1.91 Å (5 O)", "Bader_charge_e": -1.26, "electron's_potential_energy_over_the_mean_at_O_eV": 1.24, "atoms_within_3.5_Å_of_it_xyz": "O 0.00 0.00 0.00; Zn 0.43 1.57 -0.79; Zn -1.34 -1.19 -0.43; Zn 1.48 -0.24 1.18; O 2.03 1.67 0.63; O -0.22 -2.52 -1.36; O 2.34 -1.74 0.09; O -0.21 -0.59 2.97; O -0.73 2.16 2.13; O -3.12 -0.50 -0.59; Ga 1.62 -2.41 -1.43; O -1.68 -2.69 0.93; O -0.82 3.26 -0.31; Ga -0.89 -2.23 2.50"}, "cell's_gap_eV": {"r²SCAN": 1.55, "HSE06": 2.74, "DD-PBE0": 4.08, "HISS": 3.7, "HSE06, relaxed": 2.79}, "calculated_static_permittivity_in_the_correction": 10.4, "charges": [{"charge": "+2", "starting_structures": "46, of which 4 shared their charge with a band, or had no bond to hold it", "it_is": "a peroxide ion", "bonds": ["O–O at 1.485 Å"], "its_anions": [{"atom": "O", "its_metals_(and_how_many_O_each_has)": "Ga at 1.91 Å (4 O)", "Bader_charge_e": -0.71}, {"atom": "O", "its_metals_(and_how_many_O_each_has)": "Ga at 1.93 Å (5 O), Ga at 1.93 Å (4 O)", "Bader_charge_e": -0.73}], "from_the_chosen_site_Å": 3.72, "film's_change": {"furthest_move": "O by 1.41 Å", "move_over_0.5_Å": "3 O", "bonds_broken": "2 Ga–O and 2 Zn–O"}, "atoms_within_3.5_Å_xyz": "O -0.65 -0.36 -0.04; O 0.65 0.36 0.04; Ga 0.51 0.83 -1.83; Ga 0.77 1.08 1.82; Ga -1.97 0.03 1.29; O 0.60 -0.84 -2.48; O -1.06 1.80 -1.93; O -0.39 2.61 1.09; Ga -0.75 -2.00 -1.91; O -0.88 0.46 2.71; Ga -1.56 2.46 -0.30; O 2.04 -0.17 2.38; O -0.35 -3.09 -0.48; O -2.91 1.30 0.31; O -2.44 -1.26 -1.78; O -2.61 -1.67 1.51", "its_own_atoms'_wavenumbers_cm⁻¹": [888, 628, 485, 293, 255, 186], "formation_energy_eV": {"r²SCAN": 3.98, "HSE06": 4.48, "DD-PBE0": 5.62, "HISS": 5.33, "HSE06, relaxed": 4.51}, "of_which_the_images'_correction_in_r²SCAN_eV": 0.53}, {"charge": "+1", "starting_structures": "11, of which 1 trapped their charge on other atoms", "atoms_with_at_least_0.1_of_the_hole's_spin": [{"atom": "O", "its_metals_(and_how_many_O_each_has)": "Zn at 1.83 Å (4 O), Zn at 1.85 Å (4 O), Zn at 1.98 Å (5 O)", "Bader_charge_e": -1.08, "spin": 0.33}, {"atom": "O", "its_metals_(and_how_many_O_each_has)": "Ga at 1.88 Å (4 O), Ga at 1.93 Å (5 O), Zn at 1.96 Å (4 O)", "Bader_charge_e": -1.18, "spin": 0.22, "from_the_first_Å": 2.74}, {"atom": "O", "its_metals_(and_how_many_O_each_has)": "Ga at 1.89 Å (5 O), Zn at 1.91 Å (4 O), Ga at 1.93 Å (5 O)", "Bader_charge_e": -1.18, "spin": 0.19, "from_the_first_Å": 5.3}], "from_the_chosen_site_Å": 0.1, "film's_change": {"furthest_move": "O by 0.20 Å"}, "atoms_within_3.5_Å_xyz": "O 0.00 0.00 0.00; Zn 0.41 1.65 -0.69; Zn -1.40 -1.16 -0.34; Zn 1.46 -0.19 1.32; O 1.97 1.70 0.70; O -0.20 -2.44 -1.23; O 2.31 -1.68 0.22; O -0.17 -0.55 2.98; O -0.73 2.11 2.14; Ga 1.67 -2.35 -1.34; O -3.14 -0.42 -0.49; O -1.68 -2.66 1.01; O -0.82 3.25 -0.25", "formation_energy_eV": {"r²SCAN": 1.81, "HSE06": 2.56, "DD-PBE0": 3.28, "HISS": 3.28, "HSE06, relaxed": 2.49}, "of_which_the_images'_correction_in_r²SCAN_eV": 0.15, "the_hole_as_it_relaxed_in_HSE06_directly,_with_that_method's_lengths_and_spins": {"atoms_with_at_least_0.1_of_the_hole's_spin": [{"atom": "O", "its_metals_(and_how_many_O_each_has)": "Zn at 1.89 Å (4 O), Zn at 1.93 Å (4 O), Zn at 2.06 Å (5 O)", "spin": 0.76}], "from_the_chosen_site_Å": 0.13, "from_the_other_charges'_forms_Å": {"+2": 3.6}, "film's_change": {"furthest_move": "O by 0.20 Å"}, "formation_energy_eV": {"HSE06, relaxed": 2.49}}}], "between_the_charges'_forms_in_r²SCAN_Å": {"+2 and +1": 3.7}, "levels_from_the_conduction_edge_eV": {"(+2/0)": {"r²SCAN": -1.99, "HSE06": -2.24, "DD-PBE0": -2.81, "HISS": -2.66, "HSE06, relaxed": -2.26}, "(+2/+1)": {"r²SCAN": -2.17, "HSE06": -1.92, "DD-PBE0": -2.34, "HISS": -2.05, "HSE06, relaxed": -2.02}, "(+1/0)": {"r²SCAN": -1.81, "HSE06": -2.56, "DD-PBE0": -3.28, "HISS": -3.28, "HSE06, relaxed": -2.49}}, "those_levels_over_the_valence_edge_eV": {"(+2/0)": {"r²SCAN": -0.44, "HSE06": 0.5, "DD-PBE0": 1.27, "HISS": 1.04, "HSE06, relaxed": 0.53}, "(+2/+1)": {"r²SCAN": -0.62, "HSE06": 0.82, "DD-PBE0": 1.74, "HISS": 1.65, "HSE06, relaxed": 0.76}, "(+1/0)": {"r²SCAN": -0.26, "HSE06": 0.18, "DD-PBE0": 0.8, "HISS": 0.42, "HSE06, relaxed": 0.3}}, "correlation_energy_U,_the_second_electron's_level_less_the_first's_eV": {"r²SCAN": 0.36, "HSE06": -0.65, "DD-PBE0": -0.94, "HISS": -1.23, "HSE06, relaxed": -0.46}, "notes": ["In r²SCAN the level (+2/0) is under the valence edge, so that charge's holes would rather be in the band.", "In r²SCAN the level (+2/+1) is under the valence edge, so that charge's holes would rather be in the band.", "In r²SCAN the level (+1/0) is under the valence edge, so that charge's holes would rather be in the band."], "note_on_the_runs": "A run of rough relaxations has up to four, with the time of all and the steps of the longest.", "run_times": ["rough r²SCAN relaxations of a search, in our DFT code, 26 runs (168 atoms): 57 to 1,657 s each on 4 vCPUs (AMD EPYC, Intel Xeon).", "relaxations with a learned potential, and not DFT (168 atoms): 6 s on one shared H100.", "r²SCAN relaxation and single point, in our DFT code, 3 runs (168 atoms): 141 to 521 s each on 8 vCPUs (AMD EPYC).", "single points in HSE06, DD-PBE0, HISS, with the search for lower states, in our DFT code, 2 runs (168 atoms): 64 to 208 s each on one H100.", "HSE06 relaxation and single point, in our DFT code, 3 runs (168 atoms): 28 to 90 s each on one H100.", "r²SCAN force constants by finite differences, in our DFT code, 2 runs (168 atoms): 190 to 364 s each on 8 vCPUs (AMD EPYC).", "single points in HSE06, DD-PBE0, HISS, with the search for lower states, in our DFT code (168 atoms): 1,977 s on 16 vCPUs (Intel Xeon).", "HSE06 relaxation and single point, in our DFT code (168 atoms): 327 s on 16 vCPUs (AMD EPYC).", "single points in r²SCAN, HSE06, DD-PBE0, HISS, with the search for lower states, in our DFT code (168 atoms): 2,506 s on 32 vCPUs (AMD EPYC).", "single points in HSE06, with the search for lower states, in our DFT code (168 atoms): 42 s on one H100."]}